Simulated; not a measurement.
{"title": "A matched pair for the selective deposition of HfO₂: HfCl₄, with BuPO₃H₂ as the inhibitor, on Ru(0001) and on HfO₂", "precursor": "HfCl₄ [hafnium tetrachloride]", "inhibitor": "BuPO₃H₂ [butylphosphonic acid]", "co-reactant": "H₂O [water]", "series": ["Selective deposition: each precursor, after BuPO₃H₂ [butylphosphonic acid], on two surfaces. The first is bare Ru(0001), and the second is amorphous HfO₂ with 6.7 OH per nm²", "Selective deposition: HfCl₄ [hafnium tetrachloride], after each inhibitor, on two surfaces. The first is bare Ru(0001), and the second is amorphous HfO₂ with 6.7 OH per nm²"], "method": "Plane-wave PAW DFT, on periodic slabs. Learned potentials quenched any glass and proposed the poses and paths, and r²SCAN+rVV10 refined the lowest, so it gives the structures, bond lengths and charges. The other functionals' energies are single points on those structures, with hybrids only where the slab has a gap. A lower pose or path may exist, and only a few sorts of first reaction were searched. On a layer those were up to three sorts at what is left of the surface, and one attack on the inhibitor.", "known_errors": "Such calculations failed our test of whether they predict a measured selectivity. A kinetic rule, which we fixed beforehand, turned their energies into a call of growth on one surface, on the other, or with no selectivity. It was right for 22 of 50 published cases (44%), where always saying “no selectivity” is right for 25. Of the 25 selective cases it got 6 and had 3 backwards, and it called 9 of the other 25 selective. Where all the functionals agreed it was right for 19 of 38. On 24 further cases it got 11, as does that same guess. This tests the slabs, the energies and that rule together, and says nothing of any one energy's accuracy. The simpler comparisons of rates that are given here weren't tested themselves, and neither they nor the methods' agreement should be read as a forecast of whether or where a film grows. Each surface is one small, ideal patch, which is taken to stay as it is. A rate is that of the most reactive site that was found, however scarce, so a face with few such sites can seem as reactive as one with many. Steps, grain boundaries, dirt, later reactions, the precursor's decomposition in the gas and the growth of nuclei are left out, so a ratio of first steps' rates isn't a film's selectivity. This method's transition states missed our check against measurements: r²SCAN+rVV10 put 18 of 19, mostly of small molecules on silicon and metals, lower against the gas than experiments do, and was off by 0.38 eV on average (76% of their mean size, or 3.7 decades in a rate at 250 °C), and rev-vdW-DF2 by 0.30 eV (59%). A second check judged r²SCAN+rVV10's mean errors by pass marks that we fixed beforehand. Its measurements are mostly of small molecules, and its desorptions mostly of weakly bound ones, near 200 K. The 55 free-energy barriers to desorption from metals were 22% off, mostly too high, which passes, but is no better than guessing one value for all (rev-vdW-DF2 was 30% off, mostly too low, and misses). Without Au and Ag r²SCAN+rVV10's error is 32%, which would miss. The 31 on bare oxides and graphite were 18% off, which passes (rev-vdW-DF2 was 29% off, and misses). The 20 prefactors of desorption were 1.5 decades off, mostly too high, which only just passes, but is no better than guessing one value for all. The 16 free-energy barriers to a first reaction on metals were 26% off, mostly too low, which misses (rev-vdW-DF2 was 26% off, mostly too low, and misses). The 14 free-energy barriers to a layer's decomposition on metals were 51% off, mostly too high, which misses, and is no better than guessing one value for all (rev-vdW-DF2 was 50% off, and misses). The worst was four times too high, in a perfect layer that left its fragments no free site, and 3 more layers gave no value. The 10 chances that a precursor reacts at a collision were 4.2 decades off, too high in 8, which misses, and is no better than guessing one value for all (rev-vdW-DF2 was 4.0 decades off, too high in 8, and misses). About half of those references are our estimates from the dose that saturates a face, whereas the calculation is for its best site. The 12 chances that H₂ or CH₄ reacts at a collision with a metal were 1.6 decades off, too high in 12, which passes (rev-vdW-DF2 was 1.0 decades off, too high in 10, and passes). The 43 full layers' densities were 27% off, which misses. On metals the outcome was right for 42 of 43 molecules that react on heating, and 18 of 27 that leave whole, which misses. Another 5 of its slowest cases hadn't ended. No rate was checked for a precursor of Mo, Ru or Hf, on a native oxide, or for any precursor on a layer.", "definitions": "Energies are electronic ones, in eV, with no zero-point term. A binding energy, a top and a reaction energy count from the surface and the molecule apart, and are negative where they lie lower. A reaction's top is its highest saddle, or what stands in for one, and its products may lie higher still. Its barrier is that top above the whole molecule's bound state, as it's given. No barrier was searched between that state and the gas or a path's start, so the desorption barrier is taken as the binding's size. A reaction's values are those of the site where its path was followed, and its product may lie lower at another. A table of the fastest reaction's rates takes each method's own fastest at each temperature. But on a layer each reaction's way in from the gas was followed too, and gives the top where it's the harder step. A layer's loss counts from the intact layer, with any co-reactant apart. It's that of one of the better-held molecules, so a weaker one may go sooner, and the last ones later. A method that has no value for it is given r²SCAN+rVV10's in the fates. Those and the uptakes are a freshly dosed layer's, before any co-reactant. A star marks what is bound to the surface, and ·H a molecule or ligand that has taken up a hydrogen.", "rates": {"about": "Rates are by transition-state theory, from each named method's energies on r²SCAN+rVV10's structures, with a value for each temperature. The spread is the range of the methods' logarithms. rev-vdW-DF2 and optB88-vdW are close kin, so their agreement shows little. Gases are ideal, with their translation, rigid rotation, symmetry number and spin. Calculated vibrations are r²SCAN+rVV10's harmonic ones, of the whole molecule and of the surface's light atoms that it engages. A small imaginary one counts as real, and any under 50 cm⁻¹ is raised to that. Vibrations from the clean face are r²SCAN+rVV10's harmonic ones for the same sort of state without the inhibitor, so they leave out any entropy that crowding takes. Estimated vibrations come from a rule of ours, which turns a gas's rigid motions into soft vibrations and is fitted to calculated ones, so their prefactors are only typical ones. On 919 calculated states, most of them outside that fit, it misses the free energy's thermal part by 12% on average (about 13-fold in a rate at 280 °C), and by far more with bulky ligands, so it's shifted to match a like calculated state where there is one. Every site is taken to cover 0.2 nm², to match the calculated one, to ignore its neighbours and to trap each molecule that strikes it while it's empty. Desorption follows from that by detailed balance. “At once” marks a constant over kT/h, about 10¹³ s⁻¹, where this theory fails and no spread is given. A reaction's rate is how fast an unreacted site is converted for good, if that were its only reaction. A product can fall back until its by-product leaves, or until a further step uses it up, which is assumed to take a second. Only the time that a site spends unreacted is counted, so a rate can exceed that step's. A reaction with no barrier, whose product lies below the bound molecule, is taken straight from the gas, with no wait as that molecule, so its rate is an upper limit. A layer's group that leaves as a molecule counts as lost only once it's in the gas. An H atom that splits off an arriving molecule on a metal is assumed not to return. The rate includes the wait for a molecule, so it can't exceed the collisions, and methods that all reach that limit may still differ on the barrier. Tunnelling, other conformers and a weakly bound molecule's free gliding are left out, so the spread isn't the whole error. These are single steps on an ideal face, and not rates of growth.", "celsius": [150, 250, 350], "pressures_Pa": {"precursor": 10, "inhibitor": 100, "co-reactant": 100}}, "surfaces": {"Ru(0001)": {"is": "bare Ru(0001)", "work_function_eV": {"r²SCAN+rVV10": 5.15}}, "HfO₂": {"is": "amorphous HfO₂ with 6.7 OH per nm²", "note": "This is one patch of 1.2 nm² of one glass, whose sites differ from each other and from other patches'.", "slab's_band_edges_from_the_vacuum_eV": {"r²SCAN+rVV10": {"highest_filled": -5.69, "lowest_empty": -1.4}, "HSE06-D3(BJ)": {"highest_filled": -6.39, "lowest_empty": -1.07}}}}, "precursor_on_the_clean_surfaces": {"Ru(0001)": {"whole_molecule": {"held_by": "4 bonds between its Hf and the face's Ru and 3 bonds between its Cl and the face's Ru", "shortest_distances_Å": {"its Hf to the face's Ru": 2.54, "its Cl to the face's Ru": 2.45}, "its_most_stretched_bond": "Hf–Cl, by 10%", "bader_charge_of_the_bound_molecule_e": -0.32, "binding_energy_eV": {"r²SCAN+rVV10": -2.91, "rev-vdW-DF2": -2.4, "optB88-vdW": -2.38, "spread": "0.53 eV (18%)"}, "vibrations": "calculated", "desorption": {"log10_prefactor_per_second_at_250_C": 17.1, "log10_rate_constant_per_second": {"r²SCAN+rVV10": [-16.3, -9.9, -5.6], "rev-vdW-DF2": [-10.2, -5.0, -1.4], "optB88-vdW": [-9.9, -4.7, -1.2], "spread": [6.4, 5.2, 4.4]}}}, "fastest_reaction_by_r²SCAN+rVV10_at_250_C": {"equation": "HfCl₄ → HfCl₃* + Cl*", "doubts": ["Some of these results are doubtful; see the notes after them."], "sort": "scission of its Hf–Cl bond", "lengths_at_its_top_Å": {"Hf–Cl, parting": 4.21}, "bader_charge_of_the_gas's_atoms_at_its_end_e": -0.28, "reaction_energy_eV": {"r²SCAN+rVV10": -2.92, "rev-vdW-DF2": -2.41, "optB88-vdW": -2.32, "spread": "0.60 eV (21%)"}, "vibrations": "calculated", "log10_prefactor_per_second_at_250_C": 12.7, "notes_on_the_results": {"doubts": ["By r²SCAN+rVV10 at 250 °C its product mostly falls back, so its rate rests on the assumed further step, and would be higher if that is quicker, as when its parts move apart on the metal or one of them desorbs.", "Its saddle is very loose, or another motion's."]}}}, "HfO₂": {"cell": "1.19 nm², 105 atoms before the gas, 1×1 k-points and 540 eV", "whole_molecule": {"held_by": "2 bonds between its Hf and the face's O, 1 bond between its Cl and the face's Hf and 2 hydrogen bonds between its Cl and the face's H", "shortest_distances_Å": {"its Hf to the face's O": 2.13, "its Cl to the face's Hf": 2.75, "its Cl to the face's H": 2.24}, "its_most_stretched_bond": "Hf–Cl, by 9%", "bader_charge_of_the_bound_molecule_e": -0.12, "binding_energy_eV": {"r²SCAN+rVV10": -2.85, "rev-vdW-DF2": -2.36, "optB88-vdW": -2.59, "HSE06-D3(BJ)": -3.03, "ωB97M-V": -3.01, "spread": "0.67 eV (24%)"}, "vibrations": "calculated", "desorption": {"log10_prefactor_per_second_at_250_C": 17.6, "log10_rate_constant_per_second": {"r²SCAN+rVV10": [-15.0, -8.7, -4.5], "rev-vdW-DF2": [-9.2, -4.1, -0.6], "optB88-vdW": [-11.9, -6.3, -2.5], "HSE06-D3(BJ)": [-17.2, -10.5, -6.0], "ωB97M-V": [-16.9, -10.3, -5.9], "spread": [8.0, 6.4, 5.4]}}}, "fastest_reaction_by_r²SCAN+rVV10_at_250_C": {"equation": "O–H* + HfCl₄ → O–HfCl₃* + HCl", "sort": "exchange of its Cl with the face's O–H", "lengths_at_its_top_Å": {"O–H, parting": 1.39, "H–Cl, forming": 1.43, "Hf–O, forming": 1.88}, "reaction_energy_with_the_by_product_in_the_gas_eV": {"r²SCAN+rVV10": -1.53, "rev-vdW-DF2": -1.23, "optB88-vdW": -1.38, "HSE06-D3(BJ)": -1.68, "ωB97M-V": -1.65, "spread": "0.45 eV (29%)"}, "desorption_barrier_of_the_by_product_eV": {"r²SCAN+rVV10": 0.39, "rev-vdW-DF2": 0.37, "optB88-vdW": 0.41, "HSE06-D3(BJ)": 0.42, "ωB97M-V": 0.34, "spread": "0.08 eV (21%)"}, "vibrations": "calculated", "log10_prefactor_per_second_at_250_C": 12.5}, "other_reactions": [{"equation": "HfCl₄ → HfCl₃* + Cl*", "r²SCAN+rVV10": {"reaction_energy_eV": -2.65}, "notes_on_the_results": {"doubts": ["At 250 °C its product mostly falls back."]}}]}}, "inhibitor_on_the_clean_surfaces": {"Ru(0001)": {"whole_molecule": {"held_by": "1 bond between its O and the face's Ru", "shortest_distances_Å": {"its O to the face's Ru": 2.14}, "bader_charge_of_the_bound_molecule_e": -0.06, "binding_energy_eV": {"r²SCAN+rVV10": -1.78, "optB88-vdW": -1.57}, "vibrations": "calculated", "desorption": {"log10_prefactor_per_second_at_250_C": 18.9, "log10_rate_constant_per_second": {"r²SCAN+rVV10": [-2.1, 2.0, 4.7], "rev-vdW-DF2": [1.8, 5.1, 7.3], "optB88-vdW": [0.4, 4.0, 6.4], "spread": [3.9, 3.1, 2.6]}}}, "fastest_reaction_by_r²SCAN+rVV10_at_250_C": {"equation": "BuPO₃H₂ → O₂P(OH)Bu* + H*, by O–H scission", "sort": "scission of its O–H bond", "lengths_at_its_top_Å": {"O–H, parting": 1.25}, "bader_charge_of_the_gas's_atoms_at_its_end_e": -0.94, "vibrations": "calculated", "log10_prefactor_per_second_at_250_C": 12.6}, "other_reactions": [{"equation": "BuPO₃H₂ → C₄H₁₀O₃P* + H*, by C–H scission", "doubts": ["Some of these results are doubtful; see the notes after them."], "notes_on_the_results": {"doubts": ["On its path the molecule comes near its periodic image, so the values include that contact.", "Its reaction energy is that of a lower form of the product, to which no way was calculated."]}}]}, "HfO₂": {"cell": "1.19 nm², 105 atoms before the gas, 1×1 k-points and 540 eV", "whole_molecule": {"held_by": "1 bond between its O and the face's Hf and 2 hydrogen bonds between its H and the face's O", "shortest_distances_Å": {"its O to the face's Hf": 2.17, "its H to the face's O": 1.44}, "its_most_stretched_bond": "O–H, by 10%", "bader_charge_of_the_bound_molecule_e": -0.06, "binding_energy_eV": {"r²SCAN+rVV10": -2.2, "rev-vdW-DF2": -1.91, "optB88-vdW": -2.15, "HSE06-D3(BJ)": -2.32, "ωB97M-V": -2.15, "spread": "0.41 eV (19%)"}, "vibrations": "calculated", "desorption": {"log10_rate_constant_per_second": {"r²SCAN+rVV10": [-5.4, -0.3, 3.0], "rev-vdW-DF2": [-1.9, 2.5, 5.4], "optB88-vdW": [-4.8, 0.1, 3.4], "HSE06-D3(BJ)": [-6.8, -1.5, 2.1], "ωB97M-V": [-4.7, 0.2, 3.5], "spread": [4.9, 4.0, 3.3]}}}, "fastest_reaction_by_r²SCAN+rVV10_at_250_C": {"equation": "OH* + BuPO₃H₂ → O₂P(OH)Bu* + H₂O", "doubts": ["Some of these results are doubtful; see the notes after them."], "sort": "condensation of its O–H with the face's O–H group", "lengths_at_its_top_Å": {"O–H, parting": 1.61, "H–O, forming": 0.99, "Hf–O, forming": 2.83}, "vibrations": "calculated and estimated", "log10_prefactor_per_second_at_250_C": 12.7, "notes_on_the_results": {"doubts": ["Another proposed path, which might be lower, came to nothing in DFT.", "One of its bonds parts where no saddle was located, so its saddle is that of another stage."]}}, "other_reactions": [{"equation": "BuPO₃H₂ → PC₄H₁₀O₃* + H*", "notes_on_the_results": {"doubts": ["No barrier was found."]}}, {"equation": "BuPO₃H₂ → O₂P(OH)Bu* + H*, by O–H scission", "doubts": ["Some of these results are doubtful; see the notes after them."], "notes_on_the_results": {"doubts": ["At 250 °C its product mostly falls back.", "Another proposed path, which might be lower, came to nothing in DFT."]}}]}}, "inhibitor_layers": {"Ru(0001)": {"form": "a layer of PC₄H₁₀O₃ from BuPO₃H₂, held by O–Ru bonds (BuPO₃H₂ → PC₄H₁₀O₃* + ½ H₂)", "molecules_in_the_cell": 9, "molecules_per_nm2": 5.7, "height_Å": 8.9, "bonds_to_the_face": {"O–Ru": {"for_each_molecule": 2.3, "mean_Å": 2.16}}, "share_of_the_face_hidden_from_above": 1.0, "widest_opening_from_above_Å": 0.0, "widest_opening_with_one_missing_Å": 2.2, "energy_of_adding_the_first_eV": {"r²SCAN+rVV10": -2.27, "rev-vdW-DF2": -1.89, "optB88-vdW": -2.03, "spread": "0.38 eV (17%)"}, "loss_by_heat": {"equation": "2 PC₄H₁₀O₃* → P₂C₈H₁₈O₅* + H₂O*", "doubts": ["An acid's layer on a metal may also decompose by C–H scission, which wasn't searched, and so may go far sooner than this.", "Some of these results are doubtful; see the notes after them."], "vibrations": "calculated and estimated", "notes_on_the_results": {"doubts": ["By r²SCAN+rVV10 at 250 °C its product mostly falls back, so its rate of crossing is an upper limit on its decomposing by this path.", "Bonds other than its own changed too, and the energies include that.", "In 2 PC₄H₁₀O₃* → P₂C₈H₁₈O₅* + H₂O* nothing was followed to the gas. Its products lie where the path ended, which may be far above their lowest places. So the molecule may decompose nearly as fast as it crosses that top."]}}, "loss_by_H₂O": {"equation": "C₄H₁₀O₃P* + H₂O → BuPO₃H₂ + OH* (one of its paths)", "doubts": ["Some of these results are doubtful; see the notes after them."], "note": "In r²SCAN+rVV10 its top is crossed far faster than this, and the rate is set by the escape of what leaves.", "vibrations": "calculated", "notes_on_the_results": {"doubts": ["This is of H₂O's binding. The face has rearranged under the bound molecule, in that 1 of its Ru–O bonds parted. The binding includes that, and no barrier to it was searched for."]}}}, "HfO₂": {"form": "a layer of PC₄H₁₀O₃ from BuPO₃H₂, held by O–Hf bonds, in place of some of the face's OH (BuPO₃H₂ + OH* → PC₄H₁₀O₃* + H₂O)", "doubts": ["Some of these results are doubtful; see the notes after them."], "molecules_in_the_cell": 4, "molecules_per_nm2": 3.3, "height_Å": 5.4, "bonds_to_the_face": {"O–Hf": {"for_each_molecule": 2.0, "mean_Å": 2.19}}, "hydrogen_bonds": {"the face's O–H to its O": {"for_each_molecule": 0.5, "mean_Å": 2.08}, "its O–H to the face's O": {"for_each_molecule": 0.5, "mean_Å": 1.73}}, "share_of_the_face_hidden_from_above": 0.93, "widest_opening_from_above_Å": 1.6, "widest_opening_with_one_missing_Å": 3.3, "face's_protons_left_in_the_cell": {"O–H": 4}, "energy_of_adding_the_first_eV": {"r²SCAN+rVV10": -2.15, "rev-vdW-DF2": -1.81, "optB88-vdW": -2.03, "HSE06-D3(BJ)": -2.25, "ωB97M-V": -2.28, "spread": "0.47 eV (22%)"}, "loss_by_heat": {"equation": "C₄H₁₀O₃P* + H* → BuPO₃H₂", "doubts": ["Some of these results are doubtful; see the notes after them."], "note": "In r²SCAN+rVV10 its top is crossed far faster than this, and the rate is set by the escape of what leaves.", "reaction_energy_with_the_by_product_in_the_gas_eV": {"r²SCAN+rVV10": 4.0, "rev-vdW-DF2": 3.52, "optB88-vdW": 3.91, "HSE06-D3(BJ)": 4.0, "ωB97M-V": 4.18, "spread": "0.66 eV (16%)"}, "vibrations": "calculated and estimated", "notes_on_the_results": {"doubts": ["Its top has no imaginary vibration among the atoms that were moved, so it's very flat, or needs more of the face to move.", "The layer is crowded, in that its weakest molecule gains up to 0.8 eV less than a lone one in r²SCAN+rVV10. Any one molecule's loss can relieve that, so a fast loss may only thin the layer."]}}, "loss_by_H₂O": {"equation": "C₄H₁₀O₃P* + H₂O → BuPO₃H₂ + OH*", "doubts": ["Some of these results are doubtful; see the notes after them."], "note": "In r²SCAN+rVV10 its top is crossed far faster than this, and the rate is set by the escape of what leaves.", "vibrations": "calculated", "notes_on_the_results": {"doubts": ["Its saddle is very loose, or another motion's.", "This is of H₂O's binding. The face has rearranged under the bound molecule, in that 1 of its Hf–O bonds parted. The binding includes that, and no barrier to it was searched for.", "The layer is crowded, in that its weakest molecule gains up to 0.8 eV less than a lone one in r²SCAN+rVV10. Any one molecule's loss can relieve that, so a fast loss may only thin the layer."]}}, "notes_on_the_results": {"doubts": ["A proton moved as the first molecule relaxed, so that its energy is that of PC₄H₉O₃, and not quite its equation's.", "Its first molecule's energy is -2.15 eV in r²SCAN+rVV10, where the separate calculation of its reactions on the clean face gave -1.65, at another site or in another pose or cell."]}}}, "precursor_on_a_full_layer": {"Ru(0001)": {"cell": "1.57 nm², with 262 atoms in the slab and its layer, 2×2 k-points and a cutoff of 540 eV", "whole_molecule": {"held_by": "no bond or hydrogen bond, going by distances", "shortest_distances_Å": {"its Hf to an inhibitor's H": 2.96}, "height_of_its_Hf_above_the_undisturbed_layer's_highest_heavy_atom_Å": 2.0, "bader_charge_of_the_bound_molecule_e": -0.04, "binding_energy_eV": {"r²SCAN+rVV10": -0.43, "rev-vdW-DF2": -0.38, "optB88-vdW": -0.57, "spread": "0.19 eV (44%)"}, "vibrations": "estimated", "desorption": {"log10_prefactor_per_second_at_250_C": 16.5, "log10_rate_constant_per_second": {"r²SCAN+rVV10": [12.4, 13.0], "rev-vdW-DF2": [12.0, 12.8, "at once"], "optB88-vdW": [9.7, 11.0, 11.9]}}}, "fastest_reaction_by_r²SCAN+rVV10_at_250_C": {"equation": "[C₄H₁₀O₃P]H* + HfCl₄ → [C₄H₁₀O₃P]HfCl₃* + HCl, where the inhibitor's group is in square brackets", "doubts": ["Some of these results are doubtful; see the notes after them."], "sort": "an attack at the inhibitor's own O–H, with the precursor bonding to that group's free O", "lengths_at_its_top_Å": {"O–H, parting": 0.97, "H–Cl, forming": 2.47, "Hf–O, forming": 3.52}, "reaction_energy_with_the_by_product_in_the_gas_eV": {"r²SCAN+rVV10": 1.37, "rev-vdW-DF2": 1.09, "optB88-vdW": 0.94, "spread": "0.43 eV (31%)"}, "vibrations": "estimated", "log10_prefactor_per_second_at_250_C": 12.0, "notes_on_the_results": {"doubts": ["Its saddle wasn't followed down to the reactants and the products.", "Its product is a neutral HfPC₄H₁₀O₃Cl₃ with no bond to the face or the layer, which could desorb. That wasn't calculated, so its rate isn't that of anything's staying, and leaves out any escape before that product falls back.", "Its product's acid group has another O that could also bond to the Hf. That chelate wasn't searched for, and may be lower.", "In the learned potential its products didn't keep the equation's bonds while they lay together on the surface, so only their energy apart is given.", "The search met a form of the layer that lies 0.36 eV below the one that it was given, and its energies count from that."]}}, "notes_on_the_results": {"doubts": ["The search met a form of the layer that lies 0.36 eV below the one that it was given, and its energies count from that."]}}, "HfO₂": {"cell": "1.19 nm², with 169 atoms in the slab and its layer, 1×1 k-points and a cutoff of 540 eV", "doubts": ["Some of these results are doubtful; see the notes after them."], "whole_molecule": {"held_by": "bonding of its Hf to an inhibitor's O, hydrogen bonding of its Cl to an inhibitor's H and hydrogen bonding of its Cl to the face's H", "shortest_distances_Å": {"its Cl to an inhibitor's H": 1.97, "its Hf to an inhibitor's O": 2.03}, "height_of_its_Hf_above_the_undisturbed_layer's_highest_heavy_atom_Å": -1.0, "bader_charge_of_the_bound_molecule_e": -0.07, "binding_energy_eV": {"r²SCAN+rVV10": -1.3, "rev-vdW-DF2": -0.95, "optB88-vdW": -1.25, "HSE06-D3(BJ)": -1.36, "ωB97M-V": -1.57, "spread": "0.62 eV (48%)"}, "vibrations": "estimated", "desorption": {"log10_prefactor_per_second_at_250_C": 17.5, "log10_rate_constant_per_second": {"r²SCAN+rVV10": [2.8, 5.6, 7.5], "rev-vdW-DF2": [7.0, 9.0, 10.4], "optB88-vdW": [3.3, 6.0, 7.9], "HSE06-D3(BJ)": [2.0, 5.0, 7.0], "ωB97M-V": [-0.5, 3.0, 5.3], "spread": [7.5, 6.0, 5.1]}}}, "fastest_reaction_by_r²SCAN+rVV10_at_250_C": {"equation": "[C₄H₁₀O₃P]H* + HfCl₄ → [C₄H₁₀O₃P]HfCl₃* + HCl, where the inhibitor's group is in square brackets", "doubts": ["Some of these results are doubtful; see the notes after them."], "sort": "an attack at the inhibitor's own O–H", "lengths_at_its_top_Å": {"O–H, parting": 1.38, "H–Cl, forming": 1.44, "Hf–O, forming": 2.2}, "reaction_energy_with_the_by_product_in_the_gas_eV": {"r²SCAN+rVV10": -0.67, "rev-vdW-DF2": -0.46, "optB88-vdW": -0.7, "HSE06-D3(BJ)": -0.82, "ωB97M-V": -0.96, "spread": "0.50 eV (75%)"}, "vibrations": "calculated and estimated", "log10_prefactor_per_second_at_250_C": 13.1, "notes_on_the_results": {"doubts": ["Its saddle wasn't followed down to the reactants and the products."]}}, "other_reactions": [{"equation": "O–H* + HfCl₄ → O–HfCl₃* + HCl", "doubts": ["Some of these results are doubtful; see the notes after them."], "r²SCAN+rVV10": {"reaction_energy_with_the_by_product_in_the_gas_eV": -0.67}, "notes_on_the_results": {"doubts": ["Other bonds changed too, or an inhibitor was pushed up, and the energies include that."]}}], "notes_on_the_results": {"doubts": ["The whole precursor also has a lower state between the inhibitors. In r²SCAN+rVV10 it lies at -1.39 eV from the gas, and a held structure on that way in at -0.32. The rates don't wait in it, and so may be too high where it's cool."]}}}, "precursor_on_a_layer_with_one_molecule_missing": {"Ru(0001)": {"cell": "1.57 nm², with 244 atoms in the slab and its layer, 2×2 k-points and a cutoff of 540 eV", "whole_molecule": {"held_by": "no bond or hydrogen bond, going by distances", "shortest_distances_Å": {"its Hf to an inhibitor's H": 3.07}, "height_of_its_Hf_above_the_undisturbed_layer's_highest_heavy_atom_Å": 2.3, "bader_charge_of_the_bound_molecule_e": -0.05, "binding_energy_eV": {"r²SCAN+rVV10": -0.34, "rev-vdW-DF2": -0.32, "optB88-vdW": -0.48, "spread": "0.16 eV (47%)"}, "vibrations": "estimated", "desorption": {"log10_rate_constant_per_second": {"r²SCAN+rVV10": ["at once", "at once", "at once"], "rev-vdW-DF2": ["at once", "at once", "at once"], "optB88-vdW": [12.1, 13.0, "at once"]}}}, "notes_on_the_results": {"doubts": ["The search met a form of the layer that lies 0.59 eV below the one that it was given, and its energies count from that."]}}, "HfO₂": {"cell": "1.19 nm², with 153 atoms in the slab and its layer, 1×1 k-points and a cutoff of 540 eV", "doubts": ["Some of these results are doubtful; see the notes after them."], "whole_molecule": {"held_by": "bonding of its Hf to an inhibitor's O, bonding of its Hf to an inhibitor's P and hydrogen bonding of its Cl to the face's H", "shortest_distances_Å": {"its Hf to an inhibitor's P": 2.88, "its Hf to an inhibitor's O": 2.17}, "height_of_its_Hf_above_the_undisturbed_layer's_highest_heavy_atom_Å": -2.6, "bader_charge_of_the_bound_molecule_e": -0.11, "binding_energy_eV": {"r²SCAN+rVV10": -1.84, "rev-vdW-DF2": -1.52, "optB88-vdW": -1.82, "HSE06-D3(BJ)": -1.96, "ωB97M-V": -2.09, "spread": "0.57 eV (31%)"}, "vibrations": "estimated", "desorption": {"log10_prefactor_per_second_at_250_C": 18.2, "log10_rate_constant_per_second": {"r²SCAN+rVV10": [-3.5, 0.6, 3.5], "rev-vdW-DF2": [0.3, 3.8, 6.1], "optB88-vdW": [-3.4, 0.8, 3.6], "HSE06-D3(BJ)": [-5.0, -0.6, 2.4], "ωB97M-V": [-6.5, -1.7, 1.5], "spread": [6.8, 5.5, 4.6]}}}, "fastest_reaction_by_r²SCAN+rVV10_at_250_C": {"equation": "O–H* + HfCl₄ → O–HfCl₃* + HCl", "doubts": ["Some of these results are doubtful; see the notes after them."], "sort": "exchange of its Cl with the face's O–H", "lengths_at_its_top_Å": {"O–H, parting": 2.07, "H–Cl, forming": 1.3, "Hf–O, forming": 2.09}, "reaction_energy_with_the_by_product_in_the_gas_eV": {"r²SCAN+rVV10": -1.24, "rev-vdW-DF2": -0.98, "optB88-vdW": -1.17, "HSE06-D3(BJ)": -1.43, "ωB97M-V": -1.49, "spread": "0.51 eV (41%)"}, "vibrations": "from the clean face and estimated", "log10_prefactor_per_second_at_250_C": 13.1, "notes_on_the_results": {"doubts": ["Its saddle wasn't followed down to the reactants and the products.", "In DFT its products didn't keep the equation's bonds while they lay together on the surface, so only their energy apart is given."]}}, "other_reactions": [{"equation": "HfCl₄ → HfCl₃* + Cl*", "doubts": ["Some of these results are doubtful; see the notes after them."], "notes_on_the_results": {"doubts": ["At 250 °C its product mostly falls back.", "Its saddle wasn't followed down to the reactants and the products."]}}, {"equation": "[C₄H₉O₃P]H* + HfCl₄ → [C₄H₉O₃P]HfCl₃* + HCl, where the inhibitor's group is in square brackets", "r²SCAN+rVV10": {"reaction_energy_with_the_by_product_in_the_gas_eV": -0.98}, "notes_on_the_results": {"doubts": ["The search met a form of the layer that lies 0.20 eV below the one that it was given, and its energies count from that."]}}], "notes_on_the_results": {"doubts": ["A proton of the surface has already moved in the bound state, from which no path was searched, so a barrier from it is an upper limit, and a rate that waits on it a lower one.", "Other bonds changed too, or an inhibitor was pushed up, and the energies include that."]}}}, "comparison": {"about": "These are calculated steps on ideal slabs, and no forecast of whether or where a film grows, even where the methods agree. A rule that we built on such steps called 22 of 50 published cases of selective deposition rightly (44%), where always saying “no selectivity” gets 25. What follows comes from the same states as the rates above. The precursor's uptake is how often an empty site gains it for at least a second. Where the bound molecule stays that long, every collision is assumed to count, less any that a calculated saddle before that state turns back. Otherwise it's the collisions times the chance of its likeliest reaction that leaves its central atom there. It has a range where a product can fall back or carry that atom off, or where the whole molecule, if it ignored its neighbours, would fill most sites but leaves within a second, as the further step that uses that state up takes a second or no time. Where r²SCAN+rVV10 has a by-product leave within that second, its calculated exit is the further step, and gives no range. By our own criterion the inhibitor stays where a lone molecule takes the layer's form within 100 s at 100 Pa, and then can't return to the gas within a second. A form that loses an H to a metal, or an acidic one to a bare metallic nitride's N or a metal's adsorbed O (whose hop to the metal is assumed), stays instead unless it's over 0.2 eV uphill in free energy, with that H adsorbed or gone as H₂ at 0.1 Pa, and always where we lack the H's energy. The layer is then taken to be complete, unless heat removes one of its molecules, or takes one over the top of a scission on a metal (other than a β hydrogen's), within a second, which may only thin it, and the precursor then has no rate. Nor has it where a form that wouldn't last crosses such a top, or loses one of two fragments other than H, sooner than it returns to the gas. Otherwise, where no form stays the surface is taken to be clean, though a few molecules may still break there, and where only another form does, whose layer wasn't calculated, the precursor has no rate. A layer is full by our own cut-off on what a further molecule gains, and a missing molecule's site is as it was before the inhibitor came. Further bonds, cross-links and reactions of a molecule's leftover ligands are left out, and only a few sorts of loss were searched. A form that has given off a by-product is assumed not to return, though on a hydroxylated oxide it might, by taking a neighbouring OH's proton.", "the_inhibitor's_fate": {"Ru(0001)": {"note": "These leave out a possible way of decomposing, which wasn't searched.", "rev-vdW-DF2": ["stays", "stays", "thins or decomposes"], "optB88-vdW": ["stays", "stays", "thins or decomposes"]}, "HfO₂": {"r²SCAN+rVV10": ["stays", "stays", "stays"], "rev-vdW-DF2": ["stays", "stays", "stays"], "optB88-vdW": ["stays", "stays", "stays"], "HSE06-D3(BJ)": ["stays", "stays", "stays"], "ωB97M-V": ["stays", "stays", "stays"]}}, "log10_of_the_precursor's_uptake_on_Ru(0001)_over_that_on_HfO₂": {"without the inhibitor": {"r²SCAN+rVV10": [0.0, 0.0, 0.0], "rev-vdW-DF2": [0.0, 0.0, 0.0], "optB88-vdW": [0.0, 0.0, 0.0], "spread": [0.0, 0.0, 0.0]}}, "at_250_C": {"the inhibitor": "By r²SCAN+rVV10, on Ru(0001) the inhibitor stays, and on HfO₂ it stays. On Ru(0001) the layer may decompose far sooner than calculated, by a scission that wasn't searched. On HfO₂ one more molecule would still lower the free energy, by up to 0.8 eV, so a real layer may be denser, and may block better. The film's own surface is like HfO₂, so in this model further doses of the inhibitor would fare on the film as they do there.", "without the inhibitor": "By r²SCAN+rVV10, on Ru(0001) the precursor binds by 2.9 eV and stays, and is assumed to be taken up at every collision, which is an upper limit, as any barrier on its way in is left out. On HfO₂ the precursor binds by 2.8 eV and stays, and is assumed to be taken up at every collision, which is an upper limit, as any barrier on its way in is left out. Its calculated uptake is within tenfold on the two by all 3 methods. It's over 1 s⁻¹ on both by all 3 methods."}}}